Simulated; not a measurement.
{"formula": "InTeBr", "space_group": "P2_1/c", "property": "phonon spectrum", "method": {"name": "harmonic phonons by finite displacements in r²SCAN+rVV10", "program": "The DFT code for the forces and phonopy 4.13 for the interpolation, with our own scripts for the force constants and sums", "known_error": "In our tests of r²SCAN on insulators without moments, the highest optical frequency at Γ, without any longitudinal shift, was typically 1.3% from the measured one (91 crystals) and the entropy at 298 K 1.2% (62), with nine in ten within about 6 and 4%, but one soft polar mode was 30% too low."}, "notes": ["The force constants are from frozen waves at 8 distinct wavevectors, on a superlattice that is at least 14 Å across.", "The LO–TO splitting is from Born charges and ε∞ found by perturbation theory with r²SCAN.", "The optical frequencies at Γ are without the shift of the longitudinal modes.", "The sums over the modes are given whether or not the crystal survives to each temperature, and leave out anharmonicity and thermal expansion.", "An instability between the calculated wavevectors could be missed, as could a weak one to a uniform strain.", "The Debye temperature is that of a Debye spectrum with the same mean frequency, and can lie far from the usual one, which rests on the sound waves.", "The dispersion's lines are in the reciprocal axes of the conventional cell, and run from Γ up to the wave that doubles the primitive cell. A point with * is interpolated, which is least sure for the lowest branches, and can make a real mode imaginary. At ζ = 0 the longitudinal modes have their shift for that direction.", "Wavevectors q are in the reciprocal axes of the conventional cell.", "The values leave out spin–orbit coupling.", "The remaining notes are on the crystal's structure and ground state.", "The gap in r²SCAN+rVV10 is typically 20 to 30% too narrow, by our tests.", "With spin–orbit coupling a gap in r²SCAN+rVV10 is usually too narrow, so it needn't be nearer the real one than the gap without."], "values": {"has_imaginary_modes": false, "highest_frequency_cm-1": 224, "optical_frequencies_at_gamma_cm-1": [29, 32, 34, 36, 38, 42, 45, 56, 60, 60, 60, 63, 72, 75, 77, 78, 87, 121, 125, 127, 139, 141, 147, 154, 164, 175, 184, 184, 192, 207, 211, 213, 213], "highest_longitudinal_frequency_at_gamma_cm-1": 224, "frequencies_at_zone_boundary_cm-1": {"q = (1/2, 0, 0)": [16, 23, 29, 32, 34, 41, 44, 45, 46, 49, 51, 58, 60, 62, 62, 68, 74, 76, 80, 83, 120, 123, 128, 138, 140, 146, 153, 165, 175, 183, 183, 191, 210, 210, 215, 222], "q = (1/2, 0, 1/2)": [19, 19, 29, 29, 36, 36, 44, 44, 46, 46, 55, 55, 62, 62, 65, 65, 70, 70, 88, 88, 120, 120, 135, 135, 142, 142, 168, 168, 177, 177, 190, 190, 210, 210, 213, 213], "q = (0, 0, 1/2)": [24, 24, 27, 27, 36, 36, 51, 51, 53, 53, 58, 58, 62, 62, 64, 64, 67, 67, 84, 84, 119, 119, 134, 134, 142, 142, 167, 167, 176, 176, 190, 190, 213, 213, 214, 214], "q = (0, 1/2, 0)": [24, 24, 31, 31, 33, 33, 40, 40, 51, 51, 54, 54, 59, 59, 66, 66, 69, 69, 86, 86, 124, 124, 134, 134, 144, 144, 159, 159, 184, 184, 188, 188, 214, 214, 216, 216], "q = (1/2, 1/2, 1/2)": [27, 27, 29, 29, 39, 39, 41, 41, 47, 47, 61, 61, 61, 61, 64, 64, 73, 73, 82, 82, 126, 126, 131, 131, 142, 142, 161, 161, 181, 181, 192, 192, 209, 209, 218, 218], "q = (0, 1/2, 1/2)": [29, 29, 32, 32, 38, 38, 46, 46, 54, 54, 56, 56, 64, 64, 66, 66, 72, 72, 80, 80, 124, 124, 130, 130, 142, 142, 160, 160, 180, 180, 192, 192, 215, 215, 217, 217], "q = (1/2, 1/2, 0)": [30, 30, 36, 36, 40, 40, 45, 45, 50, 50, 53, 53, 62, 62, 66, 66, 68, 68, 84, 84, 122, 122, 133, 133, 143, 143, 159, 159, 182, 182, 187, 187, 210, 210, 223, 223]}, "dispersion_cm-1": {"(ζ, 0, 0)": {"ζ = 0": [0, 0, 0, 29, 32, 34, 36, 38, 42, 45, 56, 59, 60, 63, 63, 74, 75, 77, 78, 87, 121, 125, 127, 139, 141, 147, 154, 164, 175, 184, 184, 192, 207, 211, 213, 223], "ζ = 1/4*": [11, 15, 20, 31, 32, 38, 39, 43, 44, 47, 52, 59, 60, 62, 63, 71, 75, 77, 79, 85, 121, 124, 127, 138, 140, 147, 153, 165, 175, 183, 183, 191, 208, 212, 213, 222], "ζ = 1/2": [16, 23, 29, 32, 34, 41, 44, 45, 46, 49, 51, 58, 60, 62, 62, 68, 74, 76, 80, 83, 120, 123, 128, 138, 140, 146, 153, 165, 175, 183, 183, 191, 210, 210, 215, 222]}, "(0, ζ, 0)": {"ζ = 0": [0, 0, 0, 29, 32, 35, 36, 38, 44, 45, 56, 59, 60, 60, 68, 72, 75, 77, 82, 87, 122, 125, 127, 139, 141, 147, 154, 165, 184, 184, 189, 192, 211, 213, 213, 215], "ζ = 1/4*": [12, 18, 29, 32, 32, 35, 37, 39, 44, 47, 53, 59, 61, 61, 65, 68, 72, 75, 83, 87, 122, 126, 129, 138, 140, 146, 155, 163, 184, 184, 188, 191, 212, 213, 214, 215], "ζ = 1/2": [24, 24, 31, 31, 33, 33, 40, 40, 51, 51, 54, 54, 59, 59, 66, 66, 69, 69, 86, 86, 124, 124, 134, 134, 144, 144, 159, 159, 184, 184, 188, 188, 214, 214, 216, 216]}, "(0, 0, ζ)": {"ζ = 0": [0, 0, 0, 29, 32, 34, 36, 42, 42, 45, 56, 59, 60, 62, 63, 75, 75, 77, 78, 87, 121, 125, 127, 139, 141, 147, 164, 169, 175, 184, 184, 192, 207, 211, 213, 220], "ζ = 1/4*": [15, 15, 26, 27, 33, 37, 41, 46, 46, 49, 55, 60, 60, 63, 65, 68, 72, 74, 81, 86, 120, 121, 130, 139, 140, 145, 166, 168, 175, 179, 188, 191, 209, 212, 213, 218], "ζ = 1/2": [24, 24, 27, 27, 36, 36, 51, 51, 53, 53, 58, 58, 62, 62, 64, 64, 67, 67, 84, 84, 119, 119, 134, 134, 142, 142, 167, 167, 176, 176, 190, 190, 213, 213, 214, 214]}}, "density_of_states": {"bin_width_cm-1": 20, "percent_of_modes": [1, 15, 17, 17, 5, 1, 11, 7, 6, 9, 10, 1]}, "mean_frequency_cm-1": 104, "mean_frequency_by_element_cm-1": {"In": 118, "Te": 108, "Br": 87}, "debye_temperature_of_the_mean_frequency_K": 200, "widest_gap_cm-1": 30, "branch_groups": [{"branches": 20, "range_cm-1": [0, 88], "kinetic_energy_percent": {"Br": 46, "In": 29, "Te": 25}}, {"branches": 12, "range_cm-1": [118, 192], "kinetic_energy_percent": {"Te": 58, "In": 37}}, {"branches": 4, "range_cm-1": [207, 224], "kinetic_energy_percent": {"Br": 54, "In": 44}}], "zero_point_energy_meV_per_atom": 19.4, "vibrational_free_energy_meV_per_atom": {"50 K": 17, "100 K": 8, "200 K": -25, "298 K": -69, "600 K": -249, "1000 K": -547}, "vibrational_entropy_J_per_K_mol_atoms": {"50 K": 11.3, "100 K": 23.1, "200 K": 38.4, "298 K": 47.9, "600 K": 65.1, "1000 K": 77.8}, "isochoric_heat_capacity_J_per_K_mol_atoms": {"50 K": 13.7, "100 K": 20.1, "200 K": 23.5, "298 K": 24.2, "600 K": 24.8, "1000 K": 24.9}, "isochoric_specific_heat_at_298_K_J_per_g_K": 0.226, "mean_on_site_force_constant_N_per_m": {"In": 127, "Te": 109, "Br": 55}, "rms_displacement_along_one_axis_at_298_K_Å": {"In": 0.155, "Te": 0.147, "Br": 0.19}, "rms_displacement_along_one_axis_at_0_K_Å": {"In": 0.046, "Te": 0.044, "Br": 0.06}, "rms_displacement_by_axis_at_298_K_Å": {"In": {"a": 0.185, "b": 0.132, "c": 0.14}, "Te": {"a": 0.154, "b": 0.144, "c": 0.139}, "Br": {"a": 0.194, "b": 0.169, "c": 0.215}}}, "structure": {"cell": {"a": 7.361, "b": 7.608, "c": 8.395, "beta": 117.54}, "sites": [["In", "4e", 0.0223, 0.2001, 0.382], ["Te", "4e", 0.2208, 0.6294, 0.9419], ["Br", "4e", 0.3168, 0.0994, 0.0828]], "relaxed_in": "r²SCAN+rVV10", "starting_structure": "a measured one from the Crystallography Open Database"}, "ground_state": {"method": "r²SCAN+rVV10", "program": "dft", "energy_above_hull_meV_per_atom": 0, "magnetic_order": "none"}, "notes_on_the_results": {"notes": ["The zone's boundary is listed only where a wave doubles the cell. The softest mode there has 39% of its kinetic energy on In, 39% on Te and 22% on Br, and moves the atoms mostly along b."]}, "run_times": {"this_property": ["r²SCAN+rVV10 single point (12 atoms, 64 k-points): 36 s on 4 vCPUs (AMD EPYC).", "r²SCAN+rVV10 single point, 81 runs: from 10 s (12 atoms, 64 k-points) to 39 s (24 atoms, 32 k-points) on 16 vCPUs, summing to 29 min.", "r²SCAN DFPT permittivity and Born charges with their ground state (12 atoms, 36 k-points, further k-points of its own for the field's response): 91 s on 4 vCPUs (AMD EPYC).", "phonopy, phonon spectrum and thermal properties from given force constants (12 atoms): 3 s on 4 vCPUs (AMD EPYC).", "phonopy, phonon density of states from given force constants (12 atoms): 2 s on 4 vCPUs (AMD EPYC).", "phonopy, phonon dispersion from given force constants (12 atoms): 2 s on 4 vCPUs (AMD EPYC).", "Together these used 7.9 vCPU-hours."]}}